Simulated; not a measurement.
{"step": "CH3C(C)CH2* → CH3C(C)CH* + H*", "face": "TaSi₂(10-12)", "about": "Part of a network of reactions for the thermal atomic layer deposition of TaSi2 on itself. The slab was cut from the crystal at rev-vdW-DF2's lattice (a = 4.800, c = 6.586 Å), and is 7.6 Å thick, with its lowest 52% of atoms held and Si outermost. In rev-vdW-DF2 it had the lowest surface energy of 24 endings of 6 low-index faces that aren't polar, each in its smallest cell, at chemical potentials midway between those of the film's equilibria with its two neighbouring solids. In rev-vdW-DF2's tests of this slab with Cl, CO and an adatom, a finer k-mesh than the energies' moved an energy of adsorption by up to 0.009 eV (0.6%), a wider cell (where the site was the same) by 0.01 eV (0.7%), and more held layers by 0.06 eV (3.8%), where the percentages are of those energies' mean size.", "method": "Plane-wave PAW DFT in our DFT code. rev-vdW-DF2 made the structures and vibrations, from starts that learned potentials proposed, and r²SCAN+rVV10, optB88-vdW and RPBE are single points on those structures. optB88-vdW is close kin to rev-vdW-DF2, so their agreement shows little, and RPBE has no dispersion, so it binds large fragments too weakly. A star marks what is adsorbed. Each fragment is alone in its cell on a clean face, where a film that grows is crowded and rough. Energies are electronic, with no zero-point energy unless they say so. The slab is Ta27Si60, with its lowest 45 atoms held, in a cell of 1.53 nm² by 25 Å, with a dipole correction. Its k-mesh is 2×2 shifted for structures and 3×3 shifted for energies, which are extrapolated from a Gaussian smearing of 0.2 eV. Each energy had a search for lower electronic states. rev-vdW-DF2's also tested for a magnet, and the other methods have spin only where it found one. Wavenumbers are with the slab held still, so by the reduced mass the stretch of a bond to one of its atoms is too low, by up to about half where that atom is much the lighter. Reactants and products are each at their lowest found, and apart, from runs that aren't among those timed here. Atoms count as bonded within 1.22 times the sum of their covalent radii plus 0.1 Å, and hollows of different stacking aren't told apart.", "search": "The learned potential PET-MAD began 18 scans and 40 guesses with the bonds half made, and refined the lowest, which it also tried at 24 other places. Another learned potential climbed from 32 copies of the lowest tops. DFT tried 3 of the lowest paths, and a lower one may exist. Moves between sites and conformers are taken to be faster than the step. One calculator jumped between all these structures, which is the likely cause of any warning on its trajectory's energy.", "known_errors": ["Against 15 barriers of small molecules on Ru, Rh, Ir and NiAl, derived from measurements (three are those of functionals that match molecular beams, one of them RPBE), the mean absolute error was 0.41 eV (46% of the mean size) in rev-vdW-DF2, 0.50 (55%) in r²SCAN+rVV10, 0.35 (39%) in optB88-vdW and 0.16 (18%) in RPBE. On average rev-vdW-DF2 put the 7 from the gas 0.56 eV (77%) too low, the 5 splittings on the surface 0.29 eV (31%) too low and the 3 recombinations 0.28 eV (22%) too high. In rev-vdW-DF2, 29 differences between them of over 0.2 eV (0.87 on average) were 58% off, and 86% had the right sign. So rev-vdW-DF2 missed our pass mark (0.2 eV and 25%, with differences under 50% off and 85% right in sign). RPBE met it. Trends between faces are barely tested. No measured case had a halogen, a precursor or a large ligand, or was on Mo or a silicide.", "A random 162 steps were searched again on PET-MAD alone, about three times as hard and from another seed. In rev-vdW-DF2 its top was over 0.1 eV lower (about 14% of a typical barrier) in 24, and that much higher in 11. Only 10 of the lower ones were converged saddles that lead to the products, and those were at most 0.5 eV lower.", "As a test of the program alone, VASP made r²SCAN+rVV10 single points on the same structures for 1099 steps of smaller fragments without spin. Its barriers differed from our DFT code's by a mean 0.004 eV (0.6% of their mean size), and by at most 0.03."], "outcome": "The top is a saddle that was converged on DFT's forces, with a negative curvature along its mode. DFT relaxations from its two sides gave the structures before and after it. Those could stop at 0.05 eV/Å, so either may be a shelf and no true minimum.", "top_above_the_reactants_eV": {"rev-vdW-DF2": 0.65, "r²SCAN+rVV10": 0.69, "optB88-vdW": 0.68, "RPBE": 0.7, "range": "0.05 eV, 7% of their mean size (0.04 eV without RPBE)"}, "reaction_energy_eV": {"rev-vdW-DF2": -0.38, "r²SCAN+rVV10": -0.42, "optB88-vdW": -0.38, "RPBE": -0.34, "range": "0.08 eV, 21% of their mean size (0.04 eV without RPBE)", "signs": "agree"}, "rates": {"about": "By transition-state theory, at kT/h over the highest in free energy of the top and the two sides, with no tunnelling, diffusion or count of equivalent paths. Where two fragments meet, a constant is per site, and is to be multiplied by both coverages. The adsorbate's atoms vibrate harmonically on a rigid slab, with imaginary modes and those under 50 cm⁻¹ raised to that, which understates the entropy of what is loosely bound.", "°C": [200, 300, 400], "forward": {"rev-vdW-DF2_zero_point_change_to_the_top_eV": -0.12, "rev-vdW-DF2_prefactor_over_the_top_at_300_°C_per_s": "4.3e+12", "log10_rate_constant_per_s": {"rev-vdW-DF2": [7.0, 8.0, 8.7], "r²SCAN+rVV10": [6.5, 7.6, 8.4], "optB88-vdW": [6.6, 7.7, 8.5], "RPBE": [6.4, 7.5, 8.3], "range": [0.6, 0.5, 0.4], "range_without_RPBE": [0.5, 0.4, 0.3]}}, "backward": {"rev-vdW-DF2_zero_point_change_to_the_top_eV": -0.02, "rev-vdW-DF2_prefactor_over_the_top_at_300_°C_per_s": "2.8e+12", "log10_rate_constant_per_s": {"rev-vdW-DF2": [1.8, 3.7, 5.0], "r²SCAN+rVV10": [0.8, 2.9, 4.3], "optB88-vdW": [1.3, 3.3, 4.7], "RPBE": [1.6, 3.5, 4.9], "range": [1.0, 0.8, 0.7], "range_without_RPBE": [1.0, 0.8, 0.7]}}}, "in_rev-vdW-DF2": {"apart": {"CH3C(C)CH2*": "C to 1 Si and 2 Ta; C to 1 Ta; C to 1 Si and 1 Ta", "CH3C(C)CH*": "C to 1 Si and 2 Ta; C to 1 Ta; C to 1 Si and 1 Ta", "H*": "H to 1 Si and 1 Ta"}, "along_the_path": {"before": {"eV_against_the_top_on_the_structures_mesh": -0.35, "parting_C3–H4_Å": 1.15, "bonded": "C to 2 Si and 1 Ta; C to 1 Ta; C to 1 Si and 1 Ta; H to 1 Ta"}, "top": {"eV_against_the_top_on_the_structures_mesh": 0.0, "parting_C3–H4_Å": 1.57, "bonded": "C to 2 Si and 1 Ta; C to 1 Si and 1 Ta; H to 1 Ta"}, "after": {"eV_against_the_top_on_the_structures_mesh": -0.67, "parting_C3–H4_Å": 2.62, "bonded": "C to 2 Si and 1 Ta; C to 1 Si and 1 Ta; H to 1 Si and 1 Ta"}}, "at_the_top": {"bonds_to_the_slab_Å": {"C1–Si(s)": [1.85, 1.93], "C1–Ta(s)": [2.34], "C3–Si(s)": [1.94], "C3–Ta(s)": [2.48], "H4–Ta(s)": [1.86]}, "own_bonds_Å": {"C1–C2": 1.41, "C2–C3": 1.49, "C3–H5": 1.1, "C2–C6": 1.51, "C6–H7": 1.11, "C6–H8": 1.1, "C6–H9": 1.1}, "bader_charge_e": -2.45, "bader_charges_e": {"C1": -1.56, "C2": -0.02, "C3": -0.8, "H4": -0.18, "H5": 0.04, "C6": 0.01, "H7": 0.03, "H8": 0.01, "H9": 0.01}, "work_function_eV": {"clean": 4.94, "with_it": 4.53}, "d_band_centre_of_the_bonded_atoms_when_clean_eV": 0.59, "largest_move_of_a_slab_atom_Å": 0.49, "wavenumbers_cm-1": "995i 135 199 238 286 322 371 425 511 630 712 739 857 958 987 998 1105 1185 1339 1351 1410 1428 1644 2909 2966 2968 3006", "structure_Å": "C1 0.00 0.00 0.27; C2 0.83 -0.90 0.97; C3 2.31 -1.09 0.80; H4 2.19 -2.65 0.61; H5 2.80 -1.31 1.76; C6 0.28 -1.64 2.17; H7 0.53 -1.06 3.07; H8 -0.81 -1.74 2.13; H9 0.74 -2.64 2.29; Ta(s) -0.26 -1.37 -1.61; Si(s) 0.68 1.40 -0.74; Si(s) -1.92 0.00 0.13; Ta(s) 2.72 -2.54 -1.17; Si(s) 3.43 0.01 -0.34"}}, "doubts": ["Some of these results are doubtful; see the notes after them."], "notes_on_the_results": {"doubts": ["CH3C(C)CH2* moves an atom of the slab by 0.88 Å, so it doesn't simply lie on the face as that was cut."]}, "run_times": ["a search for a fragment's poses with the learned potential PET-MAD (96 atoms): 567 s on 16 vCPUs (AMD EPYC).", "a search for a step's saddles with the learned potential PET-MAD (96 atoms): 452 s on 16 vCPUs (AMD EPYC).", "rev-vdW-DF2 search for a saddle and its ends in our DFT code, with the learned potential PET-MAD choosing the steps, 2 runs (96 atoms): 394 to 1,134 s each on 16 vCPUs (AMD EPYC).", "rev-vdW-DF2 relaxation of a slab in our DFT code (87 atoms): 36 s on 16 vCPUs (AMD EPYC).", "rev-vdW-DF2 single point on a slab in our DFT code, with a search for lower electronic states, 3 runs (87 to 96 atoms): 24 to 429 s each on 16 vCPUs (AMD EPYC, Intel Xeon).", "r²SCAN+rVV10 single point on a slab in our DFT code, with a search for lower electronic states, 2 runs (87 to 96 atoms): 135 to 826 s each on 16 vCPUs (AMD EPYC, Intel Xeon).", "optB88-vdW single point on a slab in our DFT code, with a search for lower electronic states, 2 runs (87 to 96 atoms): 43 to 100 s each on 16 vCPUs (AMD EPYC).", "RPBE single point on a slab in our DFT code, with a search for lower electronic states, 2 runs (87 to 96 atoms): 48 to 63 s each on 16 vCPUs (AMD EPYC).", "searches for saddles and their ends with a learned potential, and not DFT (96 atoms): 10 s on one shared H100.", "rev-vdW-DF2 force constants of an adsorbate by finite differences in our DFT code, 2 runs (96 atoms): 885 to 1,484 s each on 16 vCPUs (Intel Xeon)."]}